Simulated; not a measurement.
{"formula": "SrCoF6", "space_group": "C2/m", "property": "infrared spectrum", "method": {"name": "r²SCAN+U (U = 2.3 eV on Co), from the harmonic vibrations at Γ and the Born charges, with those charges from Berry phases, and with the electronic permittivity in HSE06", "program": "our DFT code", "known_error": "In our tests of r²SCAN on 200 measured infrared and Raman lines of 41 crystals, half of the frequencies were within 1.6% and nine in ten within 7%, soft ones worst, but no intensity was compared with a measurement; none of those tests was on a magnet."}, "notes": ["In our tests HSE06's electronic permittivity was 5% below the measured one in MnO, and 7 to 25% below PBEsol+U's in four oxides.", "By symmetry, the optical modes are 5Ag + 4Bg, seen in Raman spectra alone; and 5Au + 7Bu, seen in infrared spectra alone.", "Only a few kinds of bond are examined in naming a mode's motion, so it may also stretch others.", "The magnetic order has less symmetry than the atoms, and the modes are averaged over its domains, so any splitting that it causes is left out.", "The lines are at their harmonic, transverse frequencies, and a negative one is imaginary. Stability away from Γ wasn't calculated. Intensities are areas, averaged over directions and for a mole of the formula as it's written. A relative one has the largest as 100, and is null where symmetry forbids the line. Brackets give the direction of the field that is absorbed. Only the main shares of the kinetic energy are given.", "The remaining notes are on the crystal's structure and ground state.", "In our tests on five chlorides and bromides, the gap in r²SCAN with a U was up to 1.5 eV too narrow. We have tested no fluoride, whose gap may be several eV too narrow.", "r²SCAN+U can choose the wrong magnetic order, or give one to a crystal that really has none.", "With a U, an order of the d orbitals can distort a crystal far more than it really does."], "caution": "Some of these results are doubtful; see the notes after them.", "structure": {"cell": {"a": 6.077, "b": 7.145, "c": 4.614, "beta": 104.02}, "sites": [["Sr", "2a", 0, 0, 0], ["Co", "2d", 0, 0.5, 0.5], ["F", "4i", 0.2224, 0, 0.5705], ["F", "8j", 0.1037, 0.3272, 0.7767]], "relaxed_in": "r²SCAN+U (U = 2.3 eV on Co)", "starting_structure": "a calculated one, made by putting other elements into a structure from the Materials Project or the Crystallography Open Database and relaxing it with the learned potential PET-OMat"}, "values": {"infrared_active_lines": 12, "strongest_line_cm-1": null, "as_calculated_for_the_unstable_structure": {"strongest_line_cm-1": 629, "its_intensity_km_per_mol": 531, "total_intensity_km_per_mol": 1934, "highest_polar_longitudinal_frequency_cm-1": 706, "lines": [{"frequency_cm-1": -41, "symmetry": "Bg", "relative_intensity": null, "raman_active": true, "kinetic_energy": "F 100%", "motion": "turns CoF₆ groups"}, {"frequency_cm-1": 97, "symmetry": "Au (∥ b)", "relative_intensity": 24, "raman_active": false, "kinetic_energy": "Sr 66%, F 23%"}, {"frequency_cm-1": 103, "symmetry": "Bu (⊥ b)", "relative_intensity": 24, "raman_active": false, "kinetic_energy": "Sr 66%, F 23%"}, {"frequency_cm-1": 144, "symmetry": "Bg", "relative_intensity": null, "raman_active": true, "kinetic_energy": "F 100%", "motion": "turns CoF₆ groups"}, {"frequency_cm-1": 152, "symmetry": "Ag", "relative_intensity": null, "raman_active": true, "kinetic_energy": "F 100%", "motion": "turns CoF₆ groups"}, {"frequency_cm-1": 152, "symmetry": "Bu (⊥ b)", "relative_intensity": 35, "raman_active": false, "kinetic_energy": "Sr 66%, F 25%"}, {"frequency_cm-1": 265, "symmetry": "Au (∥ b)", "relative_intensity": 0, "raman_active": false, "kinetic_energy": "F 100%", "motion": "bends CoF₆ groups"}, {"frequency_cm-1": 265, "symmetry": "Bu (⊥ b)", "relative_intensity": 0, "raman_active": false, "kinetic_energy": "F 99%", "motion": "bends CoF₆ groups"}, {"frequency_cm-1": 291, "symmetry": "Au (∥ b)", "relative_intensity": 0, "raman_active": false, "kinetic_energy": "F 99%", "motion": "bends CoF₆ groups"}, {"frequency_cm-1": 312, "symmetry": "Bg", "relative_intensity": null, "raman_active": true, "kinetic_energy": "F 100%", "motion": "bends CoF₆ groups"}, {"frequency_cm-1": 315, "symmetry": "Ag", "relative_intensity": null, "raman_active": true, "kinetic_energy": "F 100%", "motion": "bends CoF₆ groups"}, {"frequency_cm-1": 316, "symmetry": "Bu (⊥ b)", "relative_intensity": 2, "raman_active": false, "kinetic_energy": "F 76%, Co 24%", "motion": "bends CoF₆ groups"}, {"frequency_cm-1": 322, "symmetry": "Ag", "relative_intensity": null, "raman_active": true, "kinetic_energy": "F 100%", "motion": "bends CoF₆ groups"}, {"frequency_cm-1": 328, "symmetry": "Au (∥ b)", "relative_intensity": 0, "raman_active": false, "kinetic_energy": "F 80%, Co 20%", "motion": "bends CoF₆ groups"}, {"frequency_cm-1": 377, "symmetry": "Bu (⊥ b)", "relative_intensity": 0, "raman_active": false, "kinetic_energy": "F 83%, Co 17%", "motion": "bends CoF₆ groups"}, {"frequency_cm-1": 496, "symmetry": "Ag", "relative_intensity": null, "raman_active": true, "kinetic_energy": "F 100%", "motion": "stretches Co–F antisymmetrically"}, {"frequency_cm-1": 499, "symmetry": "Bg", "relative_intensity": null, "raman_active": true, "kinetic_energy": "F 100%", "motion": "stretches Co–F antisymmetrically"}, {"frequency_cm-1": 606, "symmetry": "Bu (⊥ b)", "relative_intensity": 88, "raman_active": false, "kinetic_energy": "F 58%, Co 42%", "motion": "stretches Co–F antisymmetrically"}, {"frequency_cm-1": 611, "symmetry": "Ag", "relative_intensity": null, "raman_active": true, "kinetic_energy": "F 100%", "motion": "stretches Co–F symmetrically"}, {"frequency_cm-1": 629, "symmetry": "Bu (⊥ b)", "relative_intensity": 100, "raman_active": false, "kinetic_energy": "Co 51%, F 49%", "motion": "stretches Co–F antisymmetrically"}, {"frequency_cm-1": 633, "symmetry": "Au (∥ b)", "relative_intensity": 89, "raman_active": false, "kinetic_energy": "F 55%, Co 45%", "motion": "stretches Co–F antisymmetrically"}]}}, "ground_state": {"method": "r²SCAN+U", "program": "our DFT code", "energy_above_hull_meV_per_atom": 0, "magnetic_order": "antiferromagnetic"}, "repeats": [{"of": "the infrared spectrum", "report": ["Where the record gives no value, any figure that this repeat has for it isn't a value either.", "The force constants were calculated again, by displacements in VASP with r²SCAN+U, on the first calculation's structure, with no atom relaxed again. The highest mode lies at 634 cm⁻¹. The lowest lies at 50i."]}], "notes_on_the_results": {"notes": ["The second strongest line, at 633 cm⁻¹, is 89% as strong as the strongest, so a small error could make them change places. No line or strength counts as a value, since the structure is unstable.", "The Born charges, as means over directions and each element's atoms, are 2.78 for Sr, 3.05 for Co and −0.97 for F. A line's dipole needn't follow from the mean Born charges, since their principal values run from −1.83 to −0.45 for F.", "An imaginary frequency means that in r²SCAN+U the crystal would distort along that vibration. Moving the atoms along the vibration at 41i cm⁻¹ would lower the space group to P-1.", "The remaining notes are on the crystal's structure and ground state.", "The crystal's structure is within 0.1 Å of space group R-3m.", "The crystal's relaxation began in space group R-3m with 8 atoms in the primitive cell, and didn't keep that symmetry."]}, "run_times": {"this_property": ["Our DFT code, r²SCAN+U finite-difference Γ-point phonons with their ground state (16 atoms, 80 k-points, spin-polarised): 5.8 min on 16 vCPUs (AMD EPYC).", "Our DFT code, r²SCAN+U single point with Berry-phase polarisation, 25 runs (16 atoms, 120 k-points, spin-polarised): 11 to 34 s each on 16 vCPUs (AMD EPYC), summing to 11 min.", "Our DFT code, HSE06 single point (16 atoms, 24 k-points, spin-polarised): 5.8 min on 16 vCPUs (AMD EPYC).", "Our DFT code, HSE06 DFPT permittivity and Born charges with their ground state (16 atoms, 24 k-points, further k-points of its own for the field's response, spin-polarised): 8.9 min on 16 vCPUs (AMD EPYC).", "Together these used 8.4 vCPU-hours."]}}